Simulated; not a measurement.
{"formula": "Tl3FeCl5", "space_group": "I422", "property": "magnetic ground state among collinear orders", "method": {"name": "r²SCAN+U+rVV10 (U = 2.5 eV on Fe)", "program": "dft", "known_error": "On oxides and halides with a U in our tests, it told rightly whether a magnet has a net moment or is an antiferromagnet in 158 of 184, missed measured ordered moments by 0.3 μB on average, and gave an order to 10 of 11 that really have none. Its competing phases and elements may have used one too. Put on one zero, their energies agreed within 0.13 meV per atom in nine of ten, but about one magnetic run in fifty ended in another state."}, "notes": ["The moments are spins alone, and a site's is that within a sphere whose radius is about 0.4 of its atom's shortest bond.", "A label such as Cl2 counts that element's sites, in the structure's order.", "The values with spin–orbit coupling rest on a further run, with no atom moved and the spins started along c. All the others leave it out.", "In our tests on five chlorides and bromides, the gap in r²SCAN with a U was up to 1.5 eV too narrow.", "With a U, an order of the d orbitals can distort a crystal far more than it really does."], "caution": "Some of these results are doubtful; see the notes after them.", "values": {"magnetic_order": "antiferromagnetic", "kind_of_order_is_decided_in_this_method": true, "net_moment_μB_per_formula_unit": 0.0, "site_moments_μB": {"Fe": [3.49, -3.49], "Cl2": [0.04, -0.04]}, "with_spin_orbit": {"sizes_of_spin_moments_μB": {"Fe": 3.48}}, "without_it_on_the_same_k_points": {"sizes_of_spin_moments_μB": {"Fe": 3.49}}, "list_of_orders": [{"order": "the ground state's order (spins opposed in all of the Fe–Fe pairs at 5.80 Å and all at 7.35 Å)", "energy_meV_per_magnetic_atom": -1.1}, {"order": "spins opposed in all of the Fe–Fe pairs at 5.80 Å and none at 7.35 Å", "energy_meV_per_magnetic_atom": -0.7}, {"order": "spins opposed in half of the Fe–Fe pairs at 5.80 Å and all at 7.35 Å", "energy_meV_per_magnetic_atom": -0.6}, {"order": "spins opposed in half of the Fe–Fe pairs at 5.80 Å and half at 7.35 Å", "energy_meV_per_magnetic_atom": -0.5}, {"order": "parallel spins", "energy_meV_per_magnetic_atom": 0}]}, "structure": {"cell": {"a": 8.203, "c": 14.691}, "sites": [["Tl", "2a", 0, 0, 0], ["Tl", "2b", 0, 0, 0.5], ["Tl", "8j", 0.155, 0.655, 0.25], ["Fe", "4c", 0, 0.5, 0], ["Cl", "4e", 0, 0, 0.26], ["Cl", "16k", 0.152, 0.3368, 0.0961]], "relaxed_in": "r²SCAN+U+rVV10 (U = 2.5 eV on Fe)", "starting_structure": "a calculated one from the Materials Project"}, "ground_state": {"method": "r²SCAN+U+rVV10", "program": "dft", "energy_above_hull_meV_per_atom": 27}, "notes_on_the_results": {"notes": ["By their coarse meshes of k-points, the list's energies can be several meV off.", "The crystal's relaxation began in space group I4/mcm with 18 atoms in the primitive cell, and didn't keep that symmetry.", "Spins are opposed in all of the Fe–Fe pairs at 5.80 Å and in all at 7.35 Å. The spins form alternating (101) layers, 3.6 Å apart.", "This is the lowest state found from eight collinear starts. The list's distances and energies, per Fe, are from rougher runs with fewer k-points, on the structure relaxed from parallel spins. With the full k-points, and relaxed only where that promised a gain, this state lies 1.0 meV per Fe below parallel spins. Relaxing this order promised next to no gain, so its structure is the one to which the parallel start relaxed. The list leaves out further states, from −0.4 up.", "The electrons with a U may settle in several states, and this is the lowest that a search found in this cell. The orbitals with a U have less symmetry than the starting structure, and the atoms were free to follow. A run that starts from free atoms' orbitals, with high parallel spins, ends instead in another insulating state. That lies 5 meV per atom above the lowest state that a search of the orbitals finds, with both on a starting guess that a learned potential had relaxed and DFT hadn't."]}}